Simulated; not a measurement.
{"formula": "LaAgMgTe3", "space_group": "P2_1/m", "property": "Bader charges", "method": {"name": "r²SCAN+rVV10, with Bader's analysis of the density", "program": "our DFT code", "known_error": "In our tests on over 100 crystals, our DFT code's and VASP's mean charges of an element differed by 0.01 e in the median, and by about 0.3 e at most, in perchlorates, where our DFT code's match a calculation with all the electrons."}, "notes": ["Sites are numbered by element in the order of the structure's list, and are given only where an element's atoms differ by 0.05 e or more.", "A Bader charge is not an oxidation state: in a salt it's usually smaller, and in an alloy it also counts how the atoms share the space.", "Our own script averages the atoms' charges, and gives any maximum of the density on a bond between two like atoms of a non-metal or metalloid to those atoms.", "The values leave out spin–orbit coupling.", "The remaining notes are on the crystal's structure and ground state.", "r²SCAN+rVV10 puts Cu's and Ag's filled d levels too high, so such a compound's gap is typically 0.6 to 1.1 eV too narrow, and can close.", "With spin–orbit coupling a gap in r²SCAN+rVV10 is usually too narrow, so it needn't be nearer the real one than the gap without."], "values": {"mean_charges_e": {"Ag": 0.03, "La": 1.72, "Mg": 1.65, "Te": -1.13}, "charges_of_unlike_sites_e": {"Te1": -1.18, "Te2": -1.38, "Te3": -0.83}, "mean_basin_volumes_Å3": {"Ag": 20.1, "La": 23.4, "Mg": 6.8, "Te": 40.6}}, "structure": {"cell": {"a": 8.471, "b": 4.33, "c": 9.652, "beta": 103.38}, "sites": [["Ag", "2e", 0.0807, 0.25, 0.0793], ["La", "2e", 0.1935, 0.25, 0.749], ["Mg", "2e", 0.6661, 0.25, 0.6583], ["Te", "2e", 0.0952, 0.25, 0.3721], ["Te", "2e", 0.5727, 0.25, 0.3503], ["Te", "2e", 0.726, 0.25, 0.9812]], "relaxed_in": "r²SCAN+rVV10", "starting_structure": "a calculated one from the Alexandria database"}, "ground_state": {"method": "r²SCAN+rVV10", "program": "our DFT code", "energy_above_hull_meV_per_atom": 30, "magnetic_order": "none"}, "run_times": {"this_property": ["Our DFT code, r²SCAN+rVV10 single point with Bader charges (12 atoms, 120 k-points): 28 s on 16 vCPUs (AMD EPYC)."]}}